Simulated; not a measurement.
{"material": "amorphous SiO₂/largely crystalline HfO₂ with an oxide layer of 75% Ca and 25% W", "family": "dipole layers between amorphous silica and largely crystalline hafnia", "design": {"dopant": "W", "codopant": "Ca", "share": 75}, "added_cations_1e14_per_cm2": {"Ca": 5.44, "W": 1.81}, "method": "Learned potentials made this structure. NEP89 quenched the two films, and PET-MAD relaxed them, and then, with every mass set to 25 u, melted the middle of the stack at 5000 K, held it at 3200 K for 4.5 ps, cooled it to 1400 K in 9 ps and then to 100 K, and relaxed it. r²SCAN at 500 eV (PAW, Γ point, dipole correction) then relaxed it for up to 12 steps, towards 0.12 eV/Å. Atoms tagged 0 stayed where the potentials put them, and those tagged 2 moved as one body. The undoped stacks' and crystalline oxides' values were calculated beforehand in the DFT code, with the same PAW files. A threshold shift is the vacuum step of a blank, which is the same stack with a layer of HfO₂, less this stack's.", "check_against_measurements": "This method missed its check: for six elements, differences between mean shifts were 0.32 V off, where 0.25 was allowed and predicting no change gives 0.44. That supports a large change's direction, and not its size. The other quantities are unchecked. No measured shift was compared for Ca. No measured shift was compared for W.", "limits": "There is no silicon channel, gate metal or fixed charge, and the layer was put at the interface by hand. The potentials have no explicit long-range electrostatics. PET-MAD's energies favour large dipoles more than r²SCAN's do, so it probably exaggerates differences between layers. The slab's free faces can set its gap. The melt's height is fixed by an assumed volume for each oxide, which the added thickness mostly repeats.", "note": "This is one small glass. Its step scatters from glass to glass by 0.6 to 1.2 V, depending on the layer, so only the mean of many is a prediction. A state's shares are as the DFT code divides it among the atoms, and another division would give other shares.", "zero_of_the_shifts": "The blank only adds HfO₂ to HfO₂, which should shift nothing, yet its vacuum step lies 0.26 ± 0.05 V from that of the stack with no layer, for an unknown cause. So the zero of these shifts is unsure by about that much, and those from the blank were mostly more negative than the measured ones.", "threshold_shift_of_all_cells_V": {"mean": -0.67, "standard_error": 0.084, "cells": 128, "mean_from_the_stack_with_no_layer": -0.406}, "r2SCAN": {"vacuum_step_hafnia_less_silica_eV": -0.034, "slab_gap_eV": 1.857, "highest_filled_state_shares": {"O": 0.94, "Si": 0.0, "Hf": 0.06, "Ca": 0.0, "W": 0.0}, "lowest_empty_state_shares": {"O": 0.37, "Si": 0.03, "Hf": 0.0, "Ca": 0.01, "W": 0.59}, "threshold_shift_V": -1.536, "largest_force_left_eV_per_angstrom": 0.259, "dopants": {"Ca": {"effective_coordination_number": 4.74, "oxygen_bond_angstrom": 2.344, "share_of_its_oxygens_on_Si": 0.54, "share_of_its_oxygens_on_Hf": 0.43}, "W": {"effective_coordination_number": 4.59, "oxygen_bond_angstrom": 1.849, "share_of_its_oxygens_on_Si": 0.64, "share_of_its_oxygens_on_Hf": 0.09}}, "Si_O_Si_bridges": 40, "oxygens_on_one_Si": 16, "O_O_bonds": 0}, "structure_from_the_learned_potentials": {"cell_angstrom": [10.5, 10.5, 29.0], "elements": "O Si Si O O Si Si O O Si O O O O O O Si Si O O O O O Si O O O O O Si O O Si Si Si O O O O O Si O Si O O Si O Si O O O O O O Si Si Si O Si O Si O O O O O Si Si Si O O O O O O O Hf O O Hf Hf O Hf O Hf O O Hf O O O Hf O O Hf O Hf O O Hf O O O O Hf O O O Hf Hf O O O Hf O Hf O Hf O O O Hf O Hf O Hf O O O Hf O O Hf O O Hf O Hf O O O Hf O O Ca W Ca O O Ca O O Ca O Ca Ca O O O O W O O O", "tags": "01110110100100100000110011110000010110001101001101000110001101001101100012212112121121211212222111121122221221122221211121122112121112212211212211111111111111111111", "positions_angstrom": [[3.617, 1.126, 7.29], [1.71, 10.405, 15.001], [2.442, 2.062, 13.001], [7.736, 0.838, 9.919], [2.63, 7.328, 5.463], [6.667, 6.639, 11.668], [4.546, 0.126, 12.649], [6.095, 4.151, 5.7], [5.266, 7.048, 11.011], [1.507, 3.139, 6.086], [9.418, 0.23, 5.917], [1.626, 7.966, 9.85], [2.141, 4.634, 5.847], [0.182, 6.115, 5.909], [5.975, 2.802, 10.08], [10.441, 2.784, 5.754], [6.279, 2.517, 5.89], [1.749, 6.162, 6.239], [7.219, 9.412, 6.769], [8.988, 1.961, 7.84], [5.773, 0.686, 11.719], [0.129, 10.11, 15.369], [2.459, 2.173, 5.189], [8.832, 9.543, 6.87], [6.754, 7.255, 13.167], [3.831, 9.194, 10.011], [8.696, 4.529, 13.38], [2.252, 7.098, 12.245], [9.32, 8.074, 6.473], [2.61, 7.685, 8.559], [4.846, 8.746, 6.23], [6.202, 2.205, 7.489], [6.778, 5.261, 6.691], [5.666, 6.819, 14.346], [9.443, 6.507, 6.845], [1.512, 3.016, 12.182], [7.735, 2.546, 11.925], [1.699, 2.822, 7.681], [9.465, 6.393, 8.477], [7.808, 2.2, 5.439], [9.144, 6.195, 10.086], [6.65, 5.0, 11.788], [3.26, 8.761, 6.006], [10.317, 6.739, 11.061], [5.09, 1.649, 5.174], [9.194, 1.832, 6.215], [2.682, 1.826, 9.769], [1.418, 6.694, 10.876], [9.324, 9.931, 8.368], [8.967, 4.6, 10.61], [3.969, 6.852, 8.872], [2.619, 8.9, 7.484], [6.53, 4.688, 8.19], [10.406, 1.152, 10.024], [6.789, 1.655, 10.916], [3.077, 2.262, 8.317], [6.088, 8.315, 7.136], [6.265, 6.781, 6.646], [8.048, 4.137, 11.948], [3.086, 0.755, 12.19], [3.602, 1.123, 5.659], [6.227, 3.573, 14.408], [8.343, 5.433, 6.346], [1.749, 6.509, 7.847], [4.74, 7.997, 15.03], [7.845, 7.007, 10.619], [5.746, 3.326, 8.567], [9.152, 0.877, 9.095], [4.79, 7.976, 9.765], [5.972, 8.356, 8.769], [3.092, 10.142, 5.156], [4.138, 3.494, 8.417], [2.774, 10.098, 16.159], [0.328, 7.942, 21.82], [0.377, 9.693, 23.775], [6.424, 9.606, 20.108], [1.743, 9.691, 22.3], [1.962, 5.266, 10.466], [7.004, 4.375, 18.009], [6.992, 2.684, 22.319], [8.001, 9.623, 18.491], [5.58, 0.939, 21.83], [7.981, 2.576, 18.273], [4.45, 5.819, 18.992], [9.583, 4.435, 23.411], [1.602, 7.901, 17.627], [8.436, 9.689, 23.84], [0.409, 4.405, 19.709], [8.438, 2.721, 16.09], [8.103, 4.434, 22.032], [7.64, 9.929, 16.103], [6.992, 6.185, 22.318], [3.178, 9.689, 23.835], [8.437, 6.188, 23.84], [1.742, 2.69, 22.297], [4.347, 9.038, 12.743], [5.463, 7.768, 19.723], [3.73, 3.358, 16.007], [9.004, 5.768, 16.331], [6.995, 9.686, 22.314], [9.191, 10.085, 19.934], [1.601, 9.925, 20.128], [5.622, 2.684, 23.791], [5.576, 4.434, 21.832], [1.742, 6.191, 22.3], [2.858, 7.941, 22.016], [9.131, 8.072, 17.825], [8.106, 7.936, 22.027], [9.582, 7.937, 23.41], [5.687, 4.402, 19.676], [9.603, 2.779, 19.325], [5.577, 7.93, 21.832], [8.436, 2.684, 23.844], [9.584, 0.938, 23.409], [5.622, 6.183, 23.791], [2.408, 9.693, 18.292], [0.326, 4.44, 21.819], [5.399, 1.066, 19.715], [2.113, 7.07, 14.983], [9.246, 0.786, 17.732], [0.379, 2.69, 23.776], [7.92, 4.538, 15.212], [6.898, 2.702, 20.14], [4.325, 4.438, 23.412], [5.621, 9.687, 23.781], [2.543, 6.427, 18.584], [1.598, 6.095, 20.223], [2.86, 0.939, 22.014], [6.845, 0.908, 18.36], [4.325, 7.937, 23.412], [6.784, 6.187, 20.13], [6.595, 7.965, 18.099], [0.187, 0.908, 19.696], [2.856, 4.443, 22.016], [0.378, 6.188, 23.777], [8.994, 0.705, 15.851], [0.331, 0.944, 21.818], [4.326, 0.937, 23.411], [1.318, 0.88, 18.024], [1.493, 2.657, 20.177], [8.109, 0.937, 22.024], [8.099, 6.366, 18.08], [3.179, 2.69, 23.827], [3.179, 6.192, 23.832], [5.254, 9.953, 16.262], [4.899, 2.538, 14.985], [1.94, 10.354, 10.339], [3.798, 2.932, 13.33], [4.156, 0.235, 18.431], [3.699, 4.696, 11.81], [4.452, 2.848, 19.387], [3.645, 8.205, 19.136], [0.022, 7.618, 16.14], [1.637, 4.679, 18.079], [2.719, 2.635, 17.991], [0.811, 3.229, 10.126], [4.371, 6.189, 13.499], [2.026, 9.338, 13.792], [1.775, 1.416, 14.367], [4.8, 0.688, 14.177], [3.125, 7.787, 13.753], [5.747, 1.661, 16.252], [9.384, 5.549, 19.229], [6.471, 5.962, 15.413]]}, "structure_after_r2SCAN": {"cell_angstrom": [10.5, 10.5, 29.0], "elements": "O Si Si O O Si Si O O Si O O O O O O Si Si O O O O O Si O O O O O Si O O Si Si Si O O O O O Si O Si O O Si O Si O O O O O O Si Si Si O Si O Si O O O O O Si Si Si O O O O O O O Hf O O Hf Hf O Hf O Hf O O Hf O O O Hf O O Hf O Hf O O Hf O O O O Hf O O O Hf Hf O O O Hf O Hf O Hf O O O Hf O Hf O Hf O O O Hf O O Hf O O Hf O Hf O O O Hf O O Ca W Ca O O Ca O O Ca O Ca Ca O O O O W O O O", "tags": "01110110100100100000110011110000010110001101001101000110001101001101100012212112121121211212222111121122221221122221211121122112121112212211212211111111111111111111", "positions_angstrom": [[3.617, 1.126, 7.29], [2.08, 10.576, 15.26], [2.564, 2.116, 13.092], [7.814, 0.912, 9.943], [2.63, 7.328, 5.463], [6.777, 6.749, 11.676], [4.688, 0.204, 12.697], [6.095, 4.151, 5.7], [5.358, 7.066, 10.988], [1.507, 3.139, 6.086], [9.418, 0.23, 5.917], [1.66, 7.927, 9.87], [2.141, 4.634, 5.847], [0.182, 6.115, 5.909], [6.004, 2.862, 10.093], [10.441, 2.784, 5.754], [6.279, 2.517, 5.89], [1.749, 6.162, 6.239], [7.219, 9.412, 6.769], [8.988, 1.961, 7.84], [5.862, 0.73, 11.684], [0.501, 10.299, 15.59], [2.459, 2.173, 5.189], [8.832, 9.543, 6.87], [6.889, 7.403, 13.147], [3.827, 9.184, 10.003], [8.776, 4.631, 13.413], [2.277, 7.34, 12.312], [9.32, 8.074, 6.473], [2.61, 7.685, 8.559], [4.846, 8.746, 6.23], [6.202, 2.205, 7.489], [6.778, 5.261, 6.691], [5.816, 6.952, 14.343], [9.443, 6.507, 6.845], [1.311, 2.694, 12.359], [7.763, 2.638, 11.945], [1.699, 2.822, 7.681], [9.465, 6.393, 8.477], [7.808, 2.2, 5.439], [9.226, 6.201, 10.097], [6.718, 5.104, 11.837], [3.26, 8.761, 6.006], [10.438, 6.64, 11.067], [5.09, 1.649, 5.174], [9.194, 1.832, 6.215], [2.717, 1.834, 9.782], [1.552, 6.703, 10.981], [9.324, 9.931, 8.368], [8.988, 4.626, 10.629], [3.969, 6.852, 8.872], [2.619, 8.9, 7.484], [6.53, 4.688, 8.19], [10.481, 1.163, 9.981], [6.858, 1.73, 10.924], [3.077, 2.262, 8.317], [6.088, 8.315, 7.136], [6.265, 6.781, 6.646], [8.111, 4.216, 12.008], [3.216, 0.818, 12.266], [3.602, 1.123, 5.659], [6.415, 3.629, 14.524], [8.343, 5.433, 6.346], [1.749, 6.509, 7.847], [4.912, 8.135, 15.032], [7.969, 7.076, 10.638], [5.746, 3.326, 8.567], [9.206, 0.891, 9.088], [4.796, 7.978, 9.762], [5.972, 8.356, 8.769], [3.092, 10.142, 5.156], [4.138, 3.494, 8.417], [3.195, 10.263, 16.354], [0.772, 8.221, 21.898], [0.821, 9.972, 23.853], [6.871, 9.887, 20.174], [2.187, 9.971, 22.378], [2.199, 5.277, 10.726], [7.358, 4.622, 18.047], [7.436, 2.964, 22.396], [8.382, 9.914, 18.565], [6.024, 1.219, 21.908], [8.411, 2.855, 18.379], [4.888, 6.082, 19.072], [10.028, 4.715, 23.488], [1.99, 8.108, 17.726], [8.88, 9.968, 23.918], [0.856, 4.64, 19.787], [8.708, 2.949, 16.183], [8.547, 4.714, 22.11], [7.981, 10.242, 16.149], [7.436, 6.465, 22.396], [3.622, 9.969, 23.912], [8.882, 6.468, 23.918], [2.187, 2.97, 22.375], [4.508, 9.111, 12.713], [5.87, 8.042, 19.794], [3.856, 3.726, 15.901], [9.171, 6.039, 16.316], [7.439, 9.966, 22.392], [9.589, 10.36, 19.992], [1.994, 10.176, 20.243], [6.066, 2.964, 23.868], [6.02, 4.714, 21.91], [2.186, 6.471, 22.378], [3.302, 8.221, 22.094], [9.467, 8.309, 17.94], [8.55, 8.216, 22.104], [10.026, 8.217, 23.488], [6.1, 4.66, 19.752], [10.033, 3.01, 19.446], [6.022, 8.21, 21.909], [8.88, 2.964, 23.921], [10.028, 1.218, 23.487], [6.066, 6.463, 23.869], [2.801, 9.893, 18.447], [0.77, 4.72, 21.896], [5.825, 1.331, 19.796], [2.303, 7.128, 15.022], [9.627, 1.069, 17.793], [0.823, 2.97, 23.854], [8.095, 4.718, 15.309], [7.343, 2.986, 20.215], [4.769, 4.718, 23.49], [6.065, 9.967, 23.859], [2.965, 6.644, 18.652], [2.021, 6.339, 20.291], [3.304, 1.218, 22.092], [7.217, 1.226, 18.37], [4.769, 8.217, 23.49], [7.24, 6.476, 20.156], [6.911, 8.285, 18.122], [0.601, 1.169, 19.79], [3.3, 4.723, 22.094], [0.822, 6.468, 23.854], [9.366, 0.978, 15.925], [0.775, 1.224, 21.896], [4.77, 1.217, 23.488], [1.714, 1.097, 18.112], [1.947, 2.919, 20.239], [8.553, 1.217, 22.101], [8.44, 6.605, 18.18], [3.623, 2.97, 23.905], [3.623, 6.471, 23.909], [5.617, 10.081, 16.331], [4.968, 2.707, 15.007], [1.995, 10.391, 10.471], [3.876, 3.099, 13.253], [4.53, 0.441, 18.651], [4.196, 4.813, 11.752], [4.887, 3.112, 19.45], [4.03, 8.414, 19.257], [0.356, 7.798, 16.285], [2.074, 4.894, 18.16], [3.154, 2.838, 18.056], [0.907, 3.226, 10.321], [4.538, 6.314, 13.488], [2.369, 9.504, 14.047], [2.212, 1.574, 14.618], [5.029, 0.828, 14.167], [3.283, 7.894, 13.798], [5.566, 1.829, 16.41], [9.806, 5.691, 19.141], [6.603, 6.088, 15.399]]}, "run_times": ["melt and quench of 2 cells with the learned potential PET-MAD, 64 runs (164 atoms): 2,000 to 4,723 s each on 4 vCPUs (AMD EPYC, Intel Xeon).", "r²SCAN relaxation, 128 runs (164 atoms): 108 to 701 s each on 16 vCPUs (AMD EPYC, Intel Xeon).", "HSE06 single point, 4 runs (164 atoms): 412 to 460 s each on 16 vCPUs (AMD EPYC)."]}